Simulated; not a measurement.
{"material": "Pnma PtSi(100) on Pnma NiGe(101)", "family": "joints between two conductors", "design": {"substrate": "NiGe", "film": "PtSi", "fit": 1}, "method": "One abrupt interface between two stoichiometric slabs in vacuum, at 0 K, with the film strained to the substrate. Indices are on the axes of each space group's standard setting. Each crystal was relaxed beforehand in r²SCAN+rVV10 in VASP. The learned potential PET-MAD ranked its faces and endings, and with D3 chose the arrangement, and but for magnetic metals and some other magnets set the film's thinning and inner displacements and each slab's far face, which DFT holds as they are. r²SCAN+rVV10 in our DFT code (PAW, 480 eV, dipole correction) relaxed up to 6 Å on each side of the interface, and the same atoms of each slab alone, for up to three pairs of endings. The values are those of the pair with the highest work of separation less the cost of its two cuts, which is the potential's less what the bare slabs gain in DFT.", "check_against_measurements": {"summary": "The works were compared with published values for 30 pairs. The 6 pairs of solid elements, whose values rest on estimated surface energies, were 0.27 J/m² off (root mean square), but the 24 of a metal on a carbide, nitride or boride, mostly measured as liquid drops and then raised by 28% (the median by which the solid metals' calculated surface energies exceed their liquids' measured surface tensions), were 1.3 J/m² too high on average, and their differences hardly beat predicting none (1.15 against 1.26 J/m²). The work functions of 41 faces, nearly all of elements, were 0.31 eV off, and 0.11 eV too low on average. Works between other compounds, and the distance, are unchecked. About a fifth of the library was added after this comparison: most of its magnets, ordered alloys and semimetals, every crystal of over 24 atoms, and those with Pr, Nd or a noble gas.", "properties": {"work of separation": {"bar": "missed, with an error in a change of 1.18 J/m², against a bar of 0.45 and 1.44 for predicting no change", "least_change_taken_as_resolved": "1.45 J/m²"}, "contact potential": {"bar": "missed, with an error in a change of 0.41 eV, against a bar of 0.30 and 0.82 for predicting no change", "least_change_taken_as_resolved": "0.45 eV"}}}, "warnings": ["Nothing tests how far the two crystals would react in time, or whether this interface could be grown. Other faces, endings or oxygen contents can give very different values."], "substrate": {"formula": "NiGe", "space_group": "Pnma", "lattice_lengths_A": [5.315, 3.426, 5.777], "face": "(101)", "cells_in_the_ending": 1, "outer_planes_before_relaxing": "Ni₂Ge, Ge at 0.8 Å, Ge at 1.6 Å, Ni₂Ge at 2.4 Å", "on_the_relaxed_bare_face": "each element's outermost atom lies at a depth of 0.0 Å for Ge and 0.1 Å for Ni", "bare_work_function_eV": 4.73}, "film": {"formula": "PtSi", "space_group": "Pnma", "lattice_lengths_A": [5.611, 3.606, 5.932], "face": "(100)", "cells_in_the_ending": 1, "outer_planes_before_relaxing": "Si, Pt₂ at 1.0 Å, Si at 2.0 Å, Si at 2.8 Å", "on_the_relaxed_bare_face": "each element's outermost atom lies at a depth of 0.0 Å for Si and 0.8 Å for Pt", "note": "The lattice lengths are the unstrained crystal's, and the bare levels the strained film's.", "bare_work_function_eV": 5.06}, "fit": "5 cells of PtSi(100) on 4 of NiGe(101), with [011] along [010], in 107.6 Å² and 196 atoms; the film is strained by +4.1% and −3.4% in the plane and −0.3% along its normal", "values": {"work_of_separation_J_per_m2": 2.81, "shortest_distance_across_A": 2.19, "contact_potential_eV": 0.32}, "standard_errors": {}, "definitions": {"work_of_separation_J_per_m2": "The energy to part the interface into two relaxed slabs, with the film still strained.", "shortest_distance_across_A": "The shortest distance between an atom of the substrate and one of the film.", "contact_potential_eV": "The film's work function less the substrate's, on the bare faces that join."}, "search": ["the learned potential PET-MAD, with D3's dispersion, relaxed 32 placings of 2 pairs of endings, and has a work of separation of 2.82 J/m² for this one", "NiGe ends, before relaxing and in one cell of its face, in Ni₂Ge, Ge at 0.8 Å, Ge at 1.6 Å, Ni₂Ge at 2.4 Å", "PtSi ends, before relaxing and in one cell of its face, in Si, Pt₂ at 1.0 Å, Si at 2.0 Å, Si at 2.8 Å"], "other_endings": ["in the same DFT with NiGe ending in Ge, Ni₂Ge at 0.8 Å, Ni₂Ge at 2.3 Å, which ranks 0.13 J/m² behind: contact potential +0.08 eV and work of separation 2.56 J/m², with a bare work function of 4.98 eV for NiGe and Si–Ni nearest across (its joined cell's furthest atom, of Ge, moved 1.62 Å; less sure, for a rearranged joined cell)"], "bonding": "shortest distance across 2.19 Å (Si–Ni, the film's atom first); contacts within 1.17 times their covalent radii and 0.7 Å of both atoms' shortest: Si–Ni 7.4 per nm² at 2.19–2.49 Å, Si–Ge 4.6 per nm² at 2.42–2.69 Å, Pt–Ni 8.4 per nm² at 2.55–2.86 Å, Pt–Ge 6.5 per nm² at 2.58–2.90 Å", "structure": {"cell_A": [[-6.851, 0.0, 0.0], [-3.426, -15.7, 0.0], [0.0, 0.0, 38.4]], "symbols": "Ni Ni Ge Ge Ge Ge Ni Ni Ni Ni Ge Ge Ge Ge Ni Ni Ni Ni Ge Ge Ge Ge Ni Ni Ni Ni Ge Ge Ge Ge Ni Ni Ni Ni Ge Ge Ge Ge Ni Ni Ni Ni Ge Ge Ge Ge Ni Ni Ni Ni Ge Ge Ge Ge Ni Ni Ni Ni Ge Ge Ge Ge Ni Ni Ni Ni Ge Ge Ge Ge Ni Ni Ni Ni Ge Ge Ge Ge Ni Ni Ni Ni Ge Ge Ge Ge Ni Ni Ni Ni Ge Ge Ge Ge Ni Ni Si Pt Pt Si Si Pt Pt Si Si Pt Pt Si Si Pt Pt Si Si Pt Pt Si Si Pt Pt Si Si Pt Pt Si Si Pt Pt Si Si Pt Pt Si Si Pt Pt Si Si Pt Pt Si Si Pt Pt Si Si Pt Pt Si Si Pt Pt Si Si Pt Pt Si Si Pt Pt Si Si Pt Pt Si Si Pt Pt Si Si Pt Pt Si Si Pt Pt Si Si Pt Pt Si Si Pt Pt Si Si Pt Pt Si Si Pt Pt Si Si Pt Pt Si", "substrate_atoms": 96, "positions_from_the_learned_potential_A": [[-4.28, -4.1, 7.06], [-6.0, -0.19, 7.11], [-4.28, -6.41, 6.93], [-4.28, -1.8, 7.56], [-5.99, -3.86, 8.55], [-5.99, -7.05, 9.2], [-4.28, -5.43, 9.34], [-6.0, -1.54, 9.36], [-4.28, -7.66, 10.81], [-6.0, -3.79, 10.87], [-4.28, -2.13, 10.92], [-4.28, -5.33, 11.64], [-6.0, -7.43, 12.39], [-6.0, -2.79, 13.21], [-4.31, -1.11, 13.29], [-5.98, -5.09, 13.25], [-4.21, -3.31, 14.83], [-6.02, -7.36, 14.66], [-4.27, -5.67, 14.86], [-4.31, -0.96, 15.66], [-6.05, -2.99, 16.39], [-6.02, -6.34, 16.78], [-4.4, -4.64, 17.04], [-6.17, -0.78, 17.22], [-7.71, -4.1, 7.06], [-2.57, -0.19, 7.11], [-7.71, -6.41, 6.93], [-0.86, -1.8, 7.56], [-2.57, -3.86, 8.55], [-2.57, -7.05, 9.2], [-7.71, -5.43, 9.34], [-2.57, -1.54, 9.36], [-7.71, -7.66, 10.81], [-2.57, -3.79, 10.87], [-0.86, -2.13, 10.92], [-7.71, -5.33, 11.64], [-2.56, -7.41, 12.46], [-2.61, -2.75, 13.13], [-0.85, -1.13, 13.21], [-2.59, -5.07, 13.27], [-0.98, -3.3, 14.8], [-2.54, -7.32, 14.77], [-7.72, -5.65, 14.79], [-0.89, -0.97, 15.51], [-2.62, -3.08, 16.75], [-2.55, -6.21, 17.24], [-7.64, -4.69, 16.97], [-2.52, -0.68, 17.14], [-4.28, -11.95, 7.06], [-6.0, -8.04, 7.11], [-4.28, -14.26, 6.93], [-4.28, -9.65, 7.56], [-5.99, -11.71, 8.55], [-5.99, -14.9, 9.2], [-4.28, -13.28, 9.34], [-6.0, -9.39, 9.36], [-4.28, -15.51, 10.81], [-6.0, -11.64, 10.87], [-4.28, -9.98, 10.92], [-4.28, -13.18, 11.64], [-6.01, -15.28, 12.48], [-6.0, -10.59, 13.08], [-4.26, -8.96, 13.11], [-5.99, -12.91, 13.27], [-4.31, -11.17, 14.6], [-6.02, -15.13, 14.8], [-4.26, -13.46, 14.85], [-4.29, -8.89, 15.39], [-5.96, -10.88, 17.41], [-5.83, -13.98, 16.94], [-4.12, -12.38, 17.02], [-5.84, -8.58, 17.03], [-7.71, -11.95, 7.06], [-2.57, -8.04, 7.11], [-7.71, -14.26, 6.93], [-7.71, -9.65, 7.56], [-2.57, -11.71, 8.55], [-9.42, -14.9, 9.2], [-7.71, -13.28, 9.34], [-2.57, -9.39, 9.36], [-7.71, -15.51, 10.81], [-2.57, -11.64, 10.87], [-7.71, -9.98, 10.92], [-7.71, -13.18, 11.64], [-9.42, -15.28, 12.48], [-2.53, -10.62, 13.1], [-7.71, -8.95, 13.22], [-9.42, -12.94, 13.24], [-7.61, -11.15, 14.69], [-9.4, -15.16, 14.82], [-7.71, -13.47, 14.85], [-7.7, -8.86, 15.6], [-2.55, -10.88, 16.11], [-9.46, -14.14, 17.12], [-7.77, -12.44, 16.97], [-2.75, -8.57, 17.08], [-9.08, -12.83, 31.47], [-4.27, -11.92, 30.71], [-5.14, -14.73, 30.62], [-7.16, -13.81, 29.82], [-3.69, -13.81, 28.91], [-3.63, -11.54, 27.9], [-5.57, -15.05, 27.8], [-5.54, -12.79, 26.96], [-9.02, -12.8, 26.05], [-4.25, -11.91, 25.12], [-5.05, -14.68, 25.05], [-7.14, -13.8, 24.11], [-3.78, -13.81, 23.23], [-3.77, -11.55, 22.33], [-5.71, -15.06, 22.23], [-5.73, -12.81, 21.32], [-9.27, -12.74, 20.49], [-4.46, -11.76, 19.56], [-5.33, -14.59, 19.4], [-7.45, -13.66, 18.82], [-4.28, -9.69, 31.47], [-6.33, -8.78, 30.71], [-7.19, -11.59, 30.62], [-2.36, -10.67, 29.82], [-5.74, -10.67, 28.91], [-5.68, -8.4, 27.9], [-7.62, -11.91, 27.8], [-7.6, -9.65, 26.96], [-4.22, -9.66, 26.05], [-6.3, -8.77, 25.12], [-7.11, -11.54, 25.05], [-2.34, -10.66, 24.11], [-5.83, -10.66, 23.25], [-5.78, -8.38, 22.35], [-7.77, -11.9, 22.26], [-7.7, -9.63, 21.36], [-4.26, -9.6, 20.53], [-6.3, -8.76, 19.61], [-7.42, -11.38, 19.47], [-2.61, -10.59, 18.5], [-6.34, -6.55, 31.47], [-1.53, -5.64, 30.71], [-2.4, -8.45, 30.62], [-4.42, -7.53, 29.82], [-7.8, -7.53, 28.91], [-7.74, -5.26, 27.9], [-2.83, -8.77, 27.8], [-2.8, -6.51, 26.96], [-6.28, -6.52, 26.05], [-1.51, -5.63, 25.12], [-2.31, -8.4, 25.05], [-4.39, -7.52, 24.11], [-7.83, -7.48, 23.28], [-7.77, -5.24, 22.31], [-2.91, -8.73, 22.33], [-2.76, -6.5, 21.28], [-6.15, -6.53, 20.41], [-1.28, -5.59, 19.49], [-2.32, -8.42, 19.62], [-4.39, -7.7, 18.55], [-1.54, -3.41, 31.47], [-3.58, -2.5, 30.71], [-4.45, -5.31, 30.62], [-6.47, -4.39, 29.82], [-3.0, -4.39, 28.91], [-2.94, -2.12, 27.9], [-4.88, -5.63, 27.8], [-4.86, -3.37, 26.96], [-1.48, -3.38, 26.05], [-3.56, -2.49, 25.12], [-4.37, -5.26, 25.05], [-6.45, -4.38, 24.11], [-2.99, -4.36, 23.24], [-2.98, -2.11, 22.28], [-4.89, -5.62, 22.25], [-4.72, -3.41, 21.2], [-1.22, -3.35, 20.36], [-3.18, -2.49, 19.35], [-4.16, -5.41, 19.49], [-6.15, -4.34, 18.65], [-3.6, -0.27, 31.47], [-9.07, -15.06, 30.71], [-6.51, -2.17, 30.62], [-1.67, -1.25, 29.82], [-5.06, -1.25, 28.91], [-8.42, -14.68, 27.9], [-6.94, -2.49, 27.8], [-0.06, -0.23, 26.96], [-3.54, -0.24, 26.05], [-9.04, -15.05, 25.12], [-6.42, -2.12, 25.05], [-1.65, -1.24, 24.11], [-5.04, -1.25, 23.25], [-8.54, -14.68, 22.34], [-6.95, -2.49, 22.28], [-0.19, -0.23, 21.45], [-3.66, -0.32, 20.35], [-9.23, -15.03, 19.6], [-6.02, -2.16, 19.54], [-1.11, -1.09, 18.76]], "relaxed_positions_A": [[-4.28, -4.1, 7.06], [-6.0, -0.19, 7.11], [-4.28, -6.41, 6.93], [-4.28, -1.8, 7.56], [-5.99, -3.86, 8.55], [-5.99, -7.05, 9.2], [-4.28, -5.43, 9.34], [-6.0, -1.54, 9.36], [-4.28, -7.66, 10.81], [-6.0, -3.79, 10.87], [-4.28, -2.13, 10.92], [-4.28, -5.33, 11.64], [-6.0, -7.42, 12.38], [-6.0, -2.78, 13.21], [-4.3, -1.1, 13.3], [-5.98, -5.09, 13.26], [-4.19, -3.34, 14.82], [-6.02, -7.41, 14.64], [-4.26, -5.71, 14.86], [-4.29, -0.99, 15.65], [-6.01, -3.02, 16.37], [-6.05, -6.38, 16.74], [-4.41, -4.69, 17.01], [-6.07, -0.78, 17.26], [-7.71, -4.1, 7.06], [-2.57, -0.19, 7.11], [-7.71, -6.41, 6.93], [-0.86, -1.8, 7.56], [-2.57, -3.86, 8.55], [-2.57, -7.05, 9.2], [-7.71, -5.43, 9.34], [-2.57, -1.54, 9.36], [-7.71, -7.66, 10.81], [-2.57, -3.79, 10.87], [-0.86, -2.13, 10.92], [-7.71, -5.33, 11.64], [-2.56, -7.42, 12.44], [-2.59, -2.73, 13.12], [-0.85, -1.11, 13.28], [-2.59, -5.06, 13.28], [-0.98, -3.31, 14.84], [-2.54, -7.37, 14.73], [-7.74, -5.68, 14.8], [-0.89, -1.0, 15.61], [-2.64, -3.11, 16.81], [-2.54, -6.25, 17.21], [-7.66, -4.71, 16.99], [-2.56, -0.68, 17.22], [-4.28, -11.95, 7.06], [-6.0, -8.04, 7.11], [-4.28, -14.26, 6.93], [-4.28, -9.65, 7.56], [-5.99, -11.71, 8.55], [-5.99, -14.9, 9.2], [-4.28, -13.28, 9.34], [-6.0, -9.39, 9.36], [-4.28, -15.51, 10.81], [-6.0, -11.64, 10.87], [-4.28, -9.98, 10.92], [-4.28, -13.18, 11.64], [-6.0, -15.27, 12.47], [-5.99, -10.59, 13.08], [-4.27, -8.96, 13.14], [-5.99, -12.9, 13.28], [-4.28, -11.19, 14.59], [-5.99, -15.16, 14.8], [-4.26, -13.48, 14.84], [-4.29, -8.93, 15.42], [-5.93, -10.87, 17.43], [-5.81, -13.99, 16.95], [-4.12, -12.39, 17.03], [-5.85, -8.59, 17.05], [-7.71, -11.95, 7.06], [-2.57, -8.04, 7.11], [-7.71, -14.26, 6.93], [-7.71, -9.65, 7.56], [-2.57, -11.71, 8.55], [-9.42, -14.9, 9.2], [-7.71, -13.28, 9.34], [-2.57, -9.39, 9.36], [-7.71, -15.51, 10.81], [-2.57, -11.64, 10.87], [-7.71, -9.98, 10.92], [-7.71, -13.18, 11.64], [-9.42, -15.28, 12.47], [-2.53, -10.62, 13.09], [-7.7, -8.96, 13.22], [-9.41, -12.95, 13.24], [-7.63, -11.18, 14.66], [-9.42, -15.17, 14.81], [-7.71, -13.5, 14.86], [-7.69, -8.9, 15.61], [-2.54, -10.9, 16.12], [-9.45, -14.15, 17.1], [-7.73, -12.44, 16.98], [-2.72, -8.58, 17.08], [-9.11, -12.8, 31.48], [-4.3, -11.89, 30.72], [-5.17, -14.7, 30.63], [-7.19, -13.78, 29.83], [-3.72, -13.78, 28.92], [-3.66, -11.5, 27.92], [-5.6, -15.02, 27.81], [-5.58, -12.75, 26.97], [-9.05, -12.77, 26.06], [-4.28, -11.88, 25.13], [-5.09, -14.65, 25.06], [-7.17, -13.76, 24.13], [-3.83, -13.77, 23.25], [-3.79, -11.53, 22.36], [-5.79, -15.0, 22.27], [-5.75, -12.78, 21.29], [-9.28, -12.73, 20.49], [-4.44, -11.76, 19.56], [-5.39, -14.63, 19.45], [-7.49, -13.7, 18.81], [-4.32, -9.66, 31.48], [-6.36, -8.75, 30.72], [-7.23, -11.55, 30.63], [-2.39, -10.64, 29.83], [-5.78, -10.64, 28.92], [-5.72, -8.36, 27.92], [-7.66, -11.88, 27.81], [-7.63, -9.61, 26.97], [-4.26, -9.63, 26.06], [-6.34, -8.74, 25.13], [-7.14, -11.51, 25.06], [-2.37, -10.62, 24.13], [-5.85, -10.63, 23.25], [-5.81, -8.36, 22.37], [-7.79, -11.89, 22.27], [-7.72, -9.62, 21.34], [-4.28, -9.59, 20.54], [-6.3, -8.74, 19.61], [-7.39, -11.41, 19.49], [-2.57, -10.61, 18.52], [-6.37, -6.52, 31.48], [-1.56, -5.61, 30.72], [-2.43, -8.41, 30.63], [-4.45, -7.5, 29.83], [-7.83, -7.5, 28.92], [-7.77, -5.22, 27.92], [-2.86, -8.74, 27.81], [-2.84, -6.47, 26.97], [-6.31, -6.49, 26.06], [-1.54, -5.6, 25.13], [-2.35, -8.37, 25.06], [-4.43, -7.48, 24.13], [-7.86, -7.44, 23.28], [-7.81, -5.19, 22.33], [-2.92, -8.74, 22.34], [-2.78, -6.49, 21.29], [-6.16, -6.52, 20.42], [-1.29, -5.57, 19.52], [-2.33, -8.45, 19.6], [-4.39, -7.68, 18.54], [-1.58, -3.38, 31.48], [-3.62, -2.47, 30.72], [-4.49, -5.27, 30.63], [-6.51, -4.36, 29.83], [-3.04, -4.35, 28.92], [-2.98, -2.08, 27.92], [-4.92, -5.6, 27.81], [-4.89, -3.33, 26.97], [-1.52, -3.35, 26.06], [-3.6, -2.46, 25.13], [-4.4, -5.23, 25.06], [-6.48, -4.34, 24.13], [-3.03, -4.32, 23.26], [-3.08, -2.05, 22.32], [-4.93, -5.59, 22.26], [-4.75, -3.39, 21.22], [-1.2, -3.32, 20.33], [-3.16, -2.43, 19.39], [-4.15, -5.41, 19.48], [-6.14, -4.38, 18.63], [-3.63, -0.24, 31.48], [-9.1, -15.03, 30.72], [-6.54, -2.13, 30.63], [-1.71, -1.22, 29.83], [-5.09, -1.21, 28.92], [-8.46, -14.64, 27.92], [-6.97, -2.46, 27.81], [-0.1, -0.19, 26.97], [-3.57, -0.21, 26.06], [-9.08, -15.02, 25.13], [-6.46, -2.09, 25.06], [-1.69, -1.2, 24.13], [-5.13, -1.23, 23.26], [-8.6, -14.66, 22.37], [-7.05, -2.43, 22.29], [-0.28, -0.18, 21.46], [-3.72, -0.32, 20.4], [-9.29, -15.04, 19.62], [-5.98, -2.22, 19.5], [-1.04, -1.05, 18.74]], "largest_force_eV_per_A": 0.049}, "run_times": ["structure search with the learned potential PET-MAD and D3 (196 atoms): 360 s on 16 vCPUs (AMD EPYC).", "r²SCAN+rVV10 relaxation of a slab in our DFT code, 5 runs (96 to 196 atoms): 222 to 2,321 s each on 16 vCPUs (AMD EPYC).", "r²SCAN+rVV10 single point of a slab in our DFT code, 2 runs (196 atoms): 250 to 362 s each on 60 vCPUs (AMD EPYC, Intel Xeon).", "r²SCAN+rVV10 single point of a slab in our DFT code, 3 runs (96 to 100 atoms): 97 to 278 s each on 16 vCPUs (AMD EPYC, Intel Xeon)."]}